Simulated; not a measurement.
{"formula": "CaCuTi(PO4)3", "space_group": "R3c", "property": "lattice thermal conductivity", "of": {"temperature_K": 300}, "method": {"name": "harmonic phonons by finite displacements in r²SCAN", "program": "Our DFT code for the forces and phonopy 4.13 for the interpolation, with our own scripts for the force constants and sums", "known_error": "In our tests of r²SCAN, 11 of 136 crystals with a measured structure had an imaginary mode, and in 7 crystals whose lowest mode was at 20i to 73i cm⁻¹, VASP's lay within 9 cm⁻¹ of it."}, "notes": ["The remaining notes are on the crystal's structure and ground state.", "r²SCAN can choose the wrong magnetic order, or give one to a crystal that really has none."], "caution": "Some of these results are doubtful; see the notes after them.", "structure": {"cell": {"a": 8.509, "c": 21.642}, "sites": [["Ca", "6a", 0, 0, -0.0009], ["Cu", "6a", 0, 0, 0.1435], ["Ti", "6a", 0, 0, 0.3506], ["P", "18b", 0.0435, 0.3794, 0.4124], ["O", "18b", 0.0273, 0.209, 0.6866], ["O", "18b", 0.0306, 0.1913, 0.4121], ["O", "18b", 0.1537, 0.4734, 0.471], ["O", "18b", 0.1683, 0.4808, 0.7482]], "relaxed_in": "r²SCAN", "starting_structure": "a calculated one from the Materials Project"}, "values": {"conductivity_W_per_m_K": null}, "ground_state": {"method": "r²SCAN", "program": "our DFT code", "energy_above_hull_meV_per_atom": 48, "magnetic_order": "antiferromagnetic"}, "notes_on_the_results": {"notes": ["No conductivity was calculated, since the Boltzmann equation needs every phonon to be real.", "There are imaginary modes at 1 of the 4 wavevectors that were calculated. The lowest calculated mode is 25i cm⁻¹ at Γ. It has 100% of its kinetic energy on O, and moves the atoms mostly perpendicular to c. O moves furthest. So the crystal would probably distort at 0 K, unless zero-point motion prevents it. Heat can make such a structure stable, which harmonic phonons can't show.", "The remaining notes are on the crystal's structure and ground state.", "Without a U, the gap in r²SCAN of a compound with moments on an open d shell can be several times too narrow."]}, "run_times": {"this_property": ["Our DFT code, r²SCAN single point, 163 runs (spin-polarised): from 39 s (36 atoms, 128 k-points) to 11 min (72 atoms, 64 k-points) on 16 vCPUs, summing to 11 h.", "Our DFT code, PBEsol+U single point (36 atoms, 3×3×3 k-mesh, spin-polarised): 43 s on 4 vCPUs (Intel Xeon).", "Our DFT code, PBEsol+U single point, 2 runs (36 atoms, spin-polarised): 41 s (128 k-points) and 63 s (108 k-points) on 16 vCPUs (Intel Xeon).", "Our DFT code, PBEsol+U relaxation (36 atoms, 50 k-points, spin-polarised, 6 steps): 43 s on 16 vCPUs (Intel Xeon).", "Our DFT code, PBEsol+U single point with band energies, 2 runs (36 atoms, 108 k-points, spin-polarised): 96 s (bands at 68 k-points) and 1.9 min (bands at 25 k-points) on 16 vCPUs (Intel Xeon).", "Our DFT code, PBEsol+U DFPT permittivity and Born charges with their ground state (36 atoms, 108 k-points, 384-point k-mesh for the field's response in a reduced basis, spin-polarised): 29 min on 32 vCPUs (Intel Xeon).", "phonopy, phonon spectrum and thermal properties from given force constants (36 atoms): 13 s on 4 vCPUs (AMD EPYC).", "phonopy, phonon density of states from given force constants (36 atoms): 6 s on 4 vCPUs (AMD EPYC).", "Together these used 188 vCPU-hours."]}}